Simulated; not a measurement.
{"material": "amorphous SiO₂/largely crystalline HfO₂ with an oxide layer of 75% B and 25% Tm", "family": "dipole layers between amorphous silica and largely crystalline hafnia", "design": {"dopant": "Tm", "codopant": "B", "share": 75}, "added_cations_1e14_per_cm2": {"B": 5.44, "Tm": 1.81}, "method": "Learned potentials made this structure. NEP89 quenched the two films, and PET-MAD relaxed them, and then, with every mass set to 25 u, melted the middle of the stack at 5000 K, held it at 3200 K for 4.5 ps, cooled it to 1400 K in 9 ps and then to 100 K, and relaxed it. r²SCAN in our DFT code at 500 eV (PAW, Γ point, dipole correction) then relaxed it for up to 12 steps, towards 0.12 eV/Å. Atoms tagged 0 stayed where the potentials put them, and those tagged 2 moved as one body. The undoped stacks' and crystalline oxides' values were calculated beforehand in our DFT code, with the same PAW files. A threshold shift is the vacuum step of a blank, which is the same stack with a layer of HfO₂, less this stack's. The learned potential is poor for open 4f shells, so it melted Lu in place of Tm, and only the DFT relaxation tells the two apart. There Tm is trivalent, with its 4f electrons held in the core, so their levels are left out of the gap.", "check_against_measurements": "This method missed its check: for six elements, differences between mean shifts were 0.32 V off, where 0.25 was allowed and predicting no change gives 0.44. That supports a large change's direction, and not its size. The other quantities are unchecked. No measured shift was compared for B. No measured shift was compared for Tm.", "limits": "There is no silicon channel, gate metal or fixed charge, and the layer was put at the interface by hand. The potentials have no explicit long-range electrostatics. PET-MAD's energies favour large dipoles more than r²SCAN's do, so it probably exaggerates differences between layers. The slab's free faces can set its gap. The melt's height is fixed by an assumed volume for each oxide, which the added thickness mostly repeats.", "note": "This is one small glass. Its step scatters from glass to glass by 0.6 to 1.2 V, depending on the layer, so only the mean of many is a prediction. A state's shares are as our DFT code divides it among the atoms, and another division would give other shares.", "caution": "Some of these results are doubtful; see the notes after them.", "zero_of_the_shifts": "The blank only adds HfO₂ to HfO₂, which should shift nothing, yet its vacuum step lies 0.26 ± 0.05 V from that of the stack with no layer, for an unknown cause. So the zero of these shifts is unsure by about that much, and those from the blank were mostly more negative than the measured ones. This layer's mean shift is negative from the blank and positive from the stack with no layer, so the calculation doesn't show which way it moves a threshold.", "threshold_shift_of_all_cells_V": {"mean": -0.228, "standard_error": 0.086, "cells": 127, "mean_from_the_stack_with_no_layer": 0.036}, "r2SCAN": {"vacuum_step_hafnia_less_silica_eV": -0.445, "slab_gap_eV": 4.219, "highest_filled_state_shares": {"Si": 0.0, "O": 0.95, "Hf": 0.05, "B": 0.0, "Tm": 0.0}, "lowest_empty_state_shares": {"Si": 0.08, "O": 0.55, "Hf": 0.27, "B": 0.03, "Tm": 0.06}, "threshold_shift_V": -1.161, "largest_force_left_eV_per_angstrom": 0.102, "dopants": {"B": {"effective_coordination_number": 3.08, "oxygen_bond_angstrom": 1.388, "share_of_its_oxygens_on_Si": 0.25, "share_of_its_oxygens_on_Hf": 0.5}, "Tm": {"effective_coordination_number": 4.58, "oxygen_bond_angstrom": 2.19, "share_of_its_oxygens_on_Si": 0.55, "share_of_its_oxygens_on_Hf": 0.36}}, "Si_O_Si_bridges": 43, "oxygens_on_one_Si": 10, "O_O_bonds": 0}, "structure_from_the_learned_potentials": {"cell_angstrom": [10.5, 10.5, 29.0], "elements": "Si Si O O Si O O Si O Si Si Si O O O O Si Si O O O O Si O O O O O Si O Si O O O O O Si O Si O Si O O O O O O O O O Si O Si Si Si Si O Si O O O O O Si Si O O O O O O Si O Hf O Hf O O O O O O O O O Hf O Hf Hf O O O O O O Hf Hf O Hf Hf O O O O O O Hf Hf O Hf Hf Hf O O Hf O Hf O O Hf O Hf O O Hf Hf O Hf O O O O O O Hf O O O O Hf O Hf O O B O O O O O O B B O O B O O Tm B O Tm O B", "tags": "01100001000110100010110101011010010101101011100000010111000111101101010122212111112121121221121211112112222111212221222222221211222111221122111111111111111111111111", "positions_angstrom": [[4.136, 7.156, 6.452], [7.827, 9.601, 11.82], [7.686, 2.82, 11.312], [8.192, 3.64, 8.77], [0.783, 10.255, 6.104], [3.46, 0.611, 9.136], [5.888, 6.121, 8.67], [4.035, 6.252, 11.732], [10.328, 5.417, 8.048], [1.398, 2.364, 6.597], [1.23, 7.497, 6.023], [5.079, 6.224, 14.559], [0.919, 0.554, 13.35], [1.045, 3.868, 6.173], [2.787, 2.821, 10.295], [9.166, 0.664, 8.969], [3.33, 0.616, 7.528], [4.938, 7.411, 9.067], [4.968, 6.602, 12.996], [4.761, 0.127, 6.989], [7.766, 3.672, 15.693], [6.528, 5.489, 14.774], [5.347, 4.935, 7.648], [3.234, 0.774, 11.908], [4.253, 4.158, 8.557], [4.966, 7.5, 15.518], [7.31, 9.97, 7.205], [1.354, 6.624, 9.99], [0.423, 9.685, 12.685], [4.71, 5.647, 6.332], [8.612, 3.715, 10.316], [0.608, 2.029, 7.978], [0.932, 1.259, 5.468], [1.066, 0.827, 10.277], [3.703, 7.352, 8.01], [4.326, 4.76, 11.171], [5.804, 9.42, 7.273], [5.37, 2.42, 10.363], [8.918, 6.84, 10.967], [8.168, 1.87, 6.823], [10.451, 1.614, 9.4], [9.794, 10.191, 6.7], [9.367, 10.014, 12.206], [5.932, 1.421, 12.812], [2.491, 6.47, 12.239], [0.265, 6.257, 5.579], [1.03, 7.616, 7.652], [5.348, 8.243, 6.205], [2.071, 10.156, 7.122], [5.714, 8.797, 8.777], [7.937, 3.423, 7.196], [10.04, 2.928, 10.296], [8.584, 0.428, 7.447], [2.669, 1.184, 10.467], [4.201, 3.557, 10.077], [1.227, 7.16, 11.513], [6.418, 3.913, 7.02], [10.377, 4.962, 6.486], [2.784, 7.264, 5.595], [4.41, 7.331, 10.582], [1.302, 8.792, 11.663], [9.427, 7.391, 9.514], [8.484, 5.273, 10.829], [0.256, 6.779, 8.817], [6.502, 1.721, 11.294], [7.833, 8.01, 11.42], [2.973, 2.084, 6.899], [7.096, 0.218, 10.872], [0.846, 8.879, 5.252], [10.2, 6.801, 11.988], [8.918, 4.305, 6.242], [0.97, 8.84, 15.475], [3.444, 0.256, 23.683], [10.064, 7.254, 22.22], [5.93, 2.004, 21.92], [8.406, 5.521, 19.598], [5.928, 5.503, 21.927], [7.211, 7.274, 19.912], [9.883, 2.039, 18.141], [7.259, 3.718, 19.845], [3.449, 0.67, 16.346], [9.785, 7.263, 19.972], [0.679, 9.002, 21.928], [1.93, 2.047, 17.668], [0.677, 5.505, 21.933], [0.617, 7.109, 18.301], [1.936, 0.392, 19.705], [2.151, 2.005, 23.312], [3.254, 1.929, 19.643], [8.693, 3.753, 23.688], [8.654, 2.009, 21.724], [4.992, 10.38, 14.344], [7.29, 0.323, 19.669], [3.406, 2.011, 21.728], [6.967, 5.533, 18.061], [10.064, 3.754, 22.217], [0.516, 0.264, 18.246], [9.775, 5.397, 18.108], [0.552, 3.758, 18.477], [8.365, 1.972, 19.567], [5.929, 9.003, 21.925], [2.059, 7.204, 19.805], [9.81, 3.778, 20.09], [3.405, 9.002, 21.731], [3.442, 3.753, 23.686], [8.651, 5.503, 21.732], [2.15, 5.503, 23.317], [3.116, 9.074, 19.619], [0.366, 10.257, 16.096], [8.236, 9.104, 19.696], [2.15, 9.002, 23.315], [4.222, 9.314, 16.03], [8.693, 0.256, 23.678], [8.691, 7.254, 23.69], [7.399, 9.002, 23.312], [8.303, 8.817, 15.751], [10.067, 0.254, 22.211], [6.252, 3.752, 23.738], [3.402, 5.503, 21.73], [7.401, 2.005, 23.308], [3.441, 7.253, 23.685], [4.817, 0.254, 22.214], [6.254, 0.256, 23.738], [1.002, 3.752, 23.744], [3.117, 5.466, 19.62], [7.399, 5.502, 23.315], [4.504, 5.514, 18.156], [5.783, 3.834, 18.403], [1.004, 0.255, 23.738], [1.001, 7.256, 23.748], [6.251, 7.254, 23.74], [9.341, 9.08, 17.931], [7.063, 8.669, 17.784], [4.396, 0.237, 20.093], [4.813, 3.753, 22.213], [8.653, 9.0, 21.73], [4.578, 3.721, 20.077], [4.547, 7.298, 20.09], [0.679, 2.006, 21.925], [4.814, 7.252, 22.214], [1.566, 9.009, 18.212], [5.765, 7.174, 18.475], [9.816, 0.164, 19.988], [1.757, 5.404, 18.051], [5.981, 0.217, 13.492], [3.924, 5.07, 14.838], [4.258, 2.38, 17.889], [8.123, 1.358, 15.753], [3.255, 2.917, 15.671], [2.527, 9.165, 14.973], [0.131, 8.756, 14.029], [8.23, 8.838, 17.065], [6.638, 4.362, 15.508], [4.308, 8.715, 17.926], [0.758, 7.501, 16.284], [7.726, 2.446, 16.4], [7.249, 2.463, 17.69], [5.461, 3.8, 16.095], [2.904, 0.88, 13.991], [3.244, 1.981, 16.901], [2.019, 3.652, 19.855], [9.081, 10.399, 14.767], [7.08, 9.859, 13.287], [4.156, 3.943, 15.554]]}, "structure_after_r2SCAN": {"cell_angstrom": [10.5, 10.5, 29.0], "elements": "Si Si O O Si O O Si O Si Si Si O O O O Si Si O O O O Si O O O O O Si O Si O O O O O Si O Si O Si O O O O O O O O O Si O Si Si Si Si O Si O O O O O Si Si O O O O O O Si O Hf O Hf O O O O O O O O O Hf O Hf Hf O O O O O O Hf Hf O Hf Hf O O O O O O Hf Hf O Hf Hf Hf O O Hf O Hf O O Hf O Hf O O Hf Hf O Hf O O O O O O Hf O O O O Hf O Hf O O B O O O O O O B B O O B O O Tm B O Tm O B", "tags": "01100001000110100010110101011010010101101011100000010111000111101101010122212111112121121221121211112112222111212221222222221211222111221122111111111111111111111111", "positions_angstrom": [[4.136, 7.156, 6.452], [7.795, 9.558, 11.712], [7.679, 2.78, 11.3], [8.192, 3.64, 8.77], [0.783, 10.255, 6.104], [3.46, 0.611, 9.136], [5.888, 6.121, 8.67], [4.02, 6.242, 11.722], [10.328, 5.417, 8.048], [1.398, 2.364, 6.597], [1.23, 7.497, 6.023], [5.052, 6.061, 14.505], [0.884, 0.456, 13.265], [1.045, 3.868, 6.173], [2.776, 2.814, 10.285], [9.166, 0.664, 8.969], [3.33, 0.616, 7.528], [4.938, 7.411, 9.067], [4.951, 6.583, 12.986], [4.761, 0.127, 6.989], [7.706, 3.463, 15.566], [6.487, 5.296, 14.655], [5.347, 4.935, 7.648], [3.233, 0.743, 11.873], [4.253, 4.158, 8.557], [4.952, 7.259, 15.561], [7.31, 9.97, 7.205], [1.355, 6.548, 9.965], [0.408, 9.61, 12.558], [4.71, 5.647, 6.332], [8.602, 3.693, 10.318], [0.608, 2.029, 7.978], [0.932, 1.259, 5.468], [1.06, 0.812, 10.26], [3.703, 7.352, 8.01], [4.314, 4.75, 11.163], [5.804, 9.42, 7.273], [5.366, 2.419, 10.332], [8.898, 6.808, 10.939], [8.168, 1.87, 6.823], [10.45, 1.614, 9.398], [9.794, 10.191, 6.7], [9.349, 9.94, 12.069], [5.912, 1.371, 12.764], [2.476, 6.446, 12.225], [0.265, 6.257, 5.579], [1.03, 7.616, 7.652], [5.348, 8.243, 6.205], [2.071, 10.156, 7.122], [5.714, 8.797, 8.777], [7.937, 3.423, 7.196], [10.038, 2.921, 10.298], [8.584, 0.428, 7.447], [2.66, 1.178, 10.455], [4.191, 3.551, 10.073], [1.217, 7.109, 11.476], [6.418, 3.913, 7.02], [10.377, 4.962, 6.486], [2.784, 7.264, 5.595], [4.403, 7.325, 10.577], [1.295, 8.747, 11.521], [9.427, 7.387, 9.5], [8.456, 5.247, 10.812], [0.256, 6.779, 8.817], [6.484, 1.693, 11.256], [7.787, 7.962, 11.347], [2.973, 2.084, 6.899], [7.066, 0.199, 10.787], [0.846, 8.879, 5.252], [10.189, 6.754, 11.938], [8.918, 4.305, 6.242], [0.926, 8.628, 15.323], [3.279, 0.022, 23.481], [9.899, 7.019, 22.017], [5.765, 1.77, 21.717], [8.254, 5.299, 19.392], [5.763, 5.269, 21.724], [7.044, 7.051, 19.669], [9.743, 1.802, 17.938], [7.111, 3.491, 19.659], [3.376, 0.467, 16.206], [9.622, 7.042, 19.758], [0.514, 8.768, 21.725], [1.809, 1.855, 17.419], [0.511, 5.27, 21.73], [0.478, 6.86, 18.112], [1.775, 0.196, 19.493], [1.986, 1.77, 23.109], [3.115, 1.703, 19.459], [8.528, 3.518, 23.486], [8.488, 1.775, 21.522], [4.955, 10.252, 14.219], [7.128, 0.098, 19.479], [3.241, 1.777, 21.525], [6.827, 5.296, 17.848], [9.899, 3.519, 22.014], [0.352, 0.021, 18.07], [9.632, 5.165, 17.912], [0.41, 3.526, 18.281], [8.22, 1.737, 19.38], [5.764, 8.768, 21.722], [1.898, 6.956, 19.613], [9.656, 3.543, 19.882], [3.24, 8.767, 21.528], [3.277, 3.519, 23.484], [8.486, 5.268, 21.529], [1.985, 5.268, 23.114], [2.949, 8.846, 19.437], [0.318, 10.043, 15.941], [8.063, 8.876, 19.496], [1.985, 8.768, 23.112], [4.199, 9.136, 15.902], [8.528, 0.022, 23.476], [8.526, 7.019, 23.487], [7.234, 8.768, 23.11], [8.2, 8.64, 15.524], [9.902, 0.02, 22.009], [6.086, 3.518, 23.535], [3.236, 5.268, 21.527], [7.236, 1.77, 23.106], [3.276, 7.018, 23.482], [4.652, 0.02, 22.011], [6.089, 0.021, 23.535], [0.836, 3.518, 23.541], [2.975, 5.23, 19.417], [7.234, 5.268, 23.112], [4.358, 5.273, 17.94], [5.653, 3.611, 18.221], [0.839, 0.02, 23.535], [0.836, 7.021, 23.545], [6.086, 7.02, 23.538], [9.17, 8.898, 17.724], [6.896, 8.454, 17.52], [4.233, 0.011, 19.89], [4.648, 3.519, 22.01], [8.488, 8.765, 21.527], [4.428, 3.5, 19.883], [4.39, 7.049, 19.866], [0.514, 1.771, 21.722], [4.649, 7.017, 22.011], [1.396, 8.77, 18.059], [5.599, 6.945, 18.231], [9.651, -0.069, 19.797], [1.62, 5.165, 17.848], [5.951, 0.143, 13.404], [3.881, 4.9, 14.68], [4.122, 2.197, 17.704], [7.971, 1.141, 15.56], [3.194, 2.706, 15.435], [2.503, 8.92, 14.878], [0.124, 8.618, 13.852], [8.083, 8.643, 16.839], [6.584, 4.155, 15.367], [4.156, 8.538, 17.771], [0.635, 7.281, 16.092], [7.611, 2.224, 16.238], [7.109, 2.212, 17.513], [5.392, 3.561, 15.894], [2.866, 0.801, 13.964], [3.126, 1.781, 16.738], [1.864, 3.414, 19.656], [9.047, 10.242, 14.613], [7.059, 9.806, 13.172], [4.101, 3.739, 15.35]]}, "notes_on_the_results": {"known_limit": "Where our DFT code holds a lanthanide's 4f shell in the core, it uses pslibrary's PAW files with an added f projector. That projector was set by agreement with VASP, so a repeat in VASP isn't wholly independent. "}, "run_times": ["melt and quench of 2 cells with the learned potential PET-MAD, 64 runs (164 atoms): 2,099 to 4,952 s each on 4 vCPUs (AMD EPYC, Intel Xeon).", "r²SCAN relaxation in our DFT code, 128 runs (164 atoms): 104 to 811 s each on 16 vCPUs (AMD EPYC, Intel Xeon).", "HSE06 single point in our DFT code, 4 runs (164 atoms): 453 to 1,046 s each on 16 vCPUs (AMD EPYC, Intel Xeon)."]}